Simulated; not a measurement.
{"formula": "(VO)2F4·3H2O", "space_group": "C2/c", "property": "a calculation that gave no result", "of": {"calculation": "magnetocrystalline anisotropy", "settings": {"functional": "r2SCAN", "self-consistent": false}}, "method": {"name": "magnetocrystalline anisotropy, for the crystal as relaxed in r²SCAN+U+rVV10 (U = 1 eV on V)", "program": "dft"}, "notes": ["The remaining notes are on the crystal's structure and ground state.", "r²SCAN+U+rVV10 can choose the wrong magnetic order, or give one to a crystal that really has none.", "A U can give moments to a compound with one d electron that really has none, as it does the metal SrVO₃, and VO₂, whose ions really pair."], "structure": {"cell": {"a": 14.178, "b": 4.8, "c": 9.439, "beta": 103.13}, "sites": [["V", "8f", 0.1822, 0.1976, 0.1195], ["O", "4e", 0, 0.795, 0.25], ["O", "8f", 0.0956, 0.3474, 0.1704], ["O", "8f", 0.1031, 0.0642, 0.4743], ["H", "8f", 0.0433, 0.3326, 0.7141], ["H", "8f", 0.0633, -0.0187, 0.383], ["H", "8f", 0.1332, 0.2382, 0.4536], ["F", "8f", 0.1983, 0.4562, 0.9672], ["F", "8f", 0.2085, 0.1252, 0.7446]], "relaxed_in": "r²SCAN+U+rVV10 (U = 1 eV on V)", "starting_structure": "a measured one from the Crystallography Open Database"}, "ground_state": {"method": "r²SCAN+U+rVV10", "program": "dft", "energy_above_hull_meV_per_atom": 0, "magnetic_order": "antiferromagnetic"}, "notes_on_the_results": {"notes": ["The anisotropy is not settled, since second variation couldn't be solved, and self-consistent runs alone aren't made for an order of so low a symmetry. The finest k-mesh has 30 points, with a smearing of 0.05 eV.", "The remaining notes are on the crystal's structure and ground state.", "Its volume ends 6% smaller than in the measured structure from which it began. The calculation leaves out thermal and zero-point expansion."]}, "run_times": {"this_calculation": ["r²SCAN single point with force-theorem magnetic anisotropy, stopped by an error (34 atoms, 30 k-points, spin-polarised): 45 s on 16 vCPUs (AMD EPYC).", "r²SCAN single point (34 atoms, 30 k-points, spin-polarised): 23 s on 16 vCPUs (AMD EPYC).", "pymatgen, Ewald sums of magnetic dipoles: 1 s on 4 vCPUs (AMD EPYC).", "Together these used 18 vCPU-minutes."]}}